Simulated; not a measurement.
{"fragment": "N2H4", "formula": "H4N2", "covered_by": "O*, 12 in the cell, or 11.8 a nm²", "face": "Ru(0001)", "about": "Part of a network of reactions for the thermal atomic layer deposition of Ru on itself. The slab was cut from the crystal at rev-vdW-DF2's lattice (a = 2.711, c = 4.276 Å), and is 6.4 Å thick, with its lowest 50% of atoms held. In rev-vdW-DF2's tests of this slab with Cl, CO and an adatom, a finer k-mesh than the energies' moved an energy of adsorption by up to 0.01 eV (0.5%), a wider cell (where the site was the same) by 0.01 eV (0.6%), and more held layers by 0.07 eV (3.3%), where the percentages are of those energies' mean size.", "method": "Plane-wave PAW DFT in our DFT code. rev-vdW-DF2 made the structures and vibrations, from starts that learned potentials proposed, and r²SCAN+rVV10, optB88-vdW and RPBE are single points on those structures. optB88-vdW is close kin to rev-vdW-DF2, so their agreement shows little. RPBE has no dispersion, so it binds large fragments too weakly, to the slab and to each other. A star marks what is adsorbed. Energies are electronic, with no zero-point energy unless they say so. PET-MAD ran with D3 dispersion. The slab is Ru64, with its lowest 32 atoms held, in a cell of 1.02 nm² by 22.5 Å, with a dipole correction. Its k-mesh is 2×2 shifted for structures and 3×3 shifted for energies, which are extrapolated from a Gaussian smearing of 0.2 eV. Each energy had a search for lower electronic states. rev-vdW-DF2's also tested for a magnet, and the other methods have spin only where it found one. In a bond or a structure the slab's atoms are marked (s) and the layer's (l), and z is from the slab's highest atom under the layer alone. Atoms count as bonded within 1.22 times the sum of their covalent radii plus 0.1 Å, and hollows of different stacking aren't told apart. Wavenumbers are with the slab held still, so by the reduced mass the stretch of a bond to one of its atoms is too low, by up to about half where that atom is much the lighter. The layer is held still too, so the stretch of a heavy atom's bond to one of its light atoms can be several times too low. The layer's copies are spectators, and whatever the equation names is added to them. Every structure has that same count, which stay whole on the slab but are arranged anew, and its energy is taken against the layer alone, as its own search arranged it, which needn't be the lowest way. What is added can squeeze the spectators into the rest of a small cell, which can cost more than on a wide face at this coverage. Only a metal atom that is added, bare or in a complex, may bond to spectators, and not if one of its ligands is their like. Any other bond to one counts as another species, and so as another step. Whether such a layer would form, or last at a process's temperature, isn't tested here.", "the_layer_alone_in_rev-vdW-DF2": {"copies_by_their_bonds": {"O to 3 Ru": 12}}, "known_errors": ["Against 9 binding energies of H, O and small molecules on Ru, Rh and Ir, derived from measurements, the mean absolute error was 0.33 eV (29% of the mean size) in rev-vdW-DF2, 0.49 (43%) in r²SCAN+rVV10, 0.33 (29%) in optB88-vdW and 0.29 (25%) in RPBE. In rev-vdW-DF2, all of them were too strong. RPBE's error is mostly that of NH₃ and two alkanes, which it binds too weakly or not at all. In rev-vdW-DF2, 7 differences between them of over 0.2 eV (0.61 on average) were 25% off, and 100% had the right sign. So rev-vdW-DF2 missed our pass mark (0.2 eV and 25%, with differences under 50% off and 85% right in sign). Trends between faces are barely tested. No measured case had a halogen, a precursor or a large ligand, or was on Mo or a compound.", "That check is of clean faces. Among spectators only two values were checked, water's binding among O on Ru and CO's barrier to burning among O on Rh (with 0.44 of a layer, against the measured 0.5), and the mean absolute error was 0.18 eV (20% of the mean size) in rev-vdW-DF2, 0.33 (37%) in r²SCAN+rVV10, 0.18 (21%) in optB88-vdW and 0.27 (30%) in RPBE. These are too few for a pass.", "A lower arrangement may exist. A fragment that is no step's reactant has seldom had such a start.", "Of 161 random states and tops on covered faces, a search twice as long from another seed found one lower by over 0.1 eV for 29 (18%), by 1.12 eV at most, and only a higher one for 25. It found one for 1 of the 2 that had none.", "In 14 random cases with no spin in the narrower cells, VASP's r²SCAN+rVV10 gave the saddles' heights over their two ends within 0.008 eV of this program's on average (1.0% of their mean size), and 0.04 eV at worst."], "search": "The learned potential PET-MAD relaxed 56 starts, and then 32 changes to the lowest. Another learned potential relaxed the lowest again. DFT relaxed 4 of the proposed structures.", "reaction": "N2H4(g) → N2H4*", "its_energy_eV": {"covered": {"rev-vdW-DF2": -1.44, "r²SCAN+rVV10": -1.66, "optB88-vdW": -1.48, "RPBE": -0.59, "range": "1.07 eV, 83% of their mean size (0.22 eV without RPBE)", "signs": "agree"}, "clean": {"rev-vdW-DF2": -1.74, "r²SCAN+rVV10": -1.91, "optB88-vdW": -1.68, "RPBE": -0.78}}, "rise_from_the_clean_face_eV": {"rev-vdW-DF2": 0.3, "r²SCAN+rVV10": 0.26, "optB88-vdW": 0.2, "RPBE": 0.19, "range": "0.11 eV, 46% of their mean size (0.10 eV without RPBE)", "signs": "agree"}, "in_rev-vdW-DF2": {"bonded": "N to 1 Ru", "bonded_on_the_clean_face": "N to 1 Ru (×2)", "bonds_to_the_slab_Å": {"N4–Ru(s)": [2.21]}, "own_bonds_Å": {"N1–H2": 1.03, "N1–H3": 1.03, "N1–N4": 1.45, "N4–H5": 1.03, "N4–H6": 1.03}, "bader_charge_e": 0.3, "bader_charges_e": {"N1": -0.63, "H2": 0.41, "H3": 0.38, "N4": -0.68, "H5": 0.41, "H6": 0.41}, "work_function_eV": {"the_layer_alone": 6.48, "with_it": 5.82}, "wavenumbers_cm-1": "59 125 144 218 320 393 609 892 1079 1131 1222 1432 1565 1626 3300 3322 3363 3405", "to_the_nearest_spectators_Å": ["H2–O(l) 2.08", "H5–O(l) 2.36", "H6–O(l) 2.44"], "structure_Å": "N1 0.00 0.00 3.02; H2 0.99 -0.11 2.76; H3 -0.45 -0.90 2.82; N4 -0.58 0.98 2.13; H5 -0.23 1.90 2.43; H6 -1.59 0.98 2.34; Ru(s) -0.42 0.92 -0.08; O(l) 2.26 -0.60 1.19; O(l) -0.41 3.92 1.21; O(l) -3.06 -0.59 1.20"}, "run_times": ["a search for a fragment's layers with the learned potential PET-MAD (82 atoms): 707 s on 16 vCPUs (AMD EPYC).", "anneals by molecular dynamics, and relaxations with a learned potential, and not DFT (76 atoms): 113 s on one shared H100.", "relaxations with a learned potential, and not DFT, 2 runs (76 to 82 atoms): 1 s each on one shared H100.", "rev-vdW-DF2 relaxation of a slab in our DFT code, 8 runs (76 to 82 atoms): 34 to 256 s each on 16 vCPUs (AMD EPYC, Intel Xeon).", "rev-vdW-DF2 single point on a slab in our DFT code, with a search for lower electronic states, 3 runs (76 to 82 atoms): 17 to 253 s each on 16 vCPUs (AMD EPYC).", "a search for a fragment's poses with the learned potential PET-MAD (70 atoms): 143 s on 16 vCPUs (AMD EPYC).", "a search for a fragment's poses among spectators with the learned potential PET-MAD (82 atoms): 179 s on 16 vCPUs (Intel Xeon).", "r²SCAN+rVV10 single point on a slab in our DFT code, with a search for lower electronic states, 2 runs (76 to 82 atoms): 132 to 426 s each on 16 vCPUs (AMD EPYC, Intel Xeon).", "optB88-vdW single point on a slab in our DFT code, with a search for lower electronic states, 2 runs (76 to 82 atoms): 44 to 160 s each on 16 vCPUs (AMD EPYC, Intel Xeon).", "RPBE single point on a slab in our DFT code, with a search for lower electronic states, 2 runs (76 to 82 atoms): 33 to 133 s each on 16 vCPUs (AMD EPYC, Intel Xeon).", "rev-vdW-DF2 force constants of an adsorbate by finite differences in our DFT code (82 atoms): 664 s on 16 vCPUs (AMD EPYC)."]}